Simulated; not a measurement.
{"title": "Ordered monolayers of R–SH (R = phenyl) on bare monoclinic WO₃(001)", "method": "Plane-wave PAW DFT in VASP 6.6.1, at 0 K with no vibrations. rev-vdW-DF2 relaxed the structures, and r²SCAN+rVV10, optB88-vdW and BEEF-vdW are single points on those. The three vdW-DFs use VASP's recommended PAW datasets at 500 eV, and r²SCAN+rVV10 harder ones at 600 eV. The single points have real-space projectors, a dipole correction and on a metal a finer mesh of k-points than the relaxations. Smearing is Gaussian, of 0.15 eV on a metal and otherwise 0.03, and energies are extrapolated to none. At each density, rigid molecules with extended chains were packed from random starts, the learned potential PET-MAD-S with D3 relaxed and varied the best of those, and DFT relaxed the lowest few. The free molecule is the lowest of up to four conformers, with its chain extended. A second search on the potential began from the lowest arrangements of the heads and their protons that it had found with ethyl tails.", "known_errors": "This kind of calculation missed our marks against measured monolayers, each of which was compared at its measured density, or else at the one with the lowest energy per molecule. For 33 layers the change of work function was off by 0.5 to 0.6 eV (69 to 87%, by the functional), mostly too negative, which is about as poor as guessing one value. Only 8 of those were measured from a clean face, and there rev-vdW-DF2 was off by 0.4 eV (56%). The tilts of 22 were off by 23° (109%), mostly too large. The thicknesses of 13 were off by 18%, and the densities of 18 by 19%, both mostly too small. The energies are unchecked. A second, harder search of 55 random layers found a packing over 0.1 eV lower for 3 of them, by up to 0.3 eV (16%). It moved their changes of work function, which depend strongly on the packing, by about 0.14 eV (12%) on average, and by up to 1.6 eV. Finer k-points moved 16 layers' energies by at most 0.02 eV (0.3% on average). The layer is a perfect crystal with at most three molecules in its cell, on a flat face. So small a cell can space the heads unevenly, which overstates a layer's crowding. A real layer has disordered chains, domains and pinholes, and may rebuild the face, as thiolates do on Cu, Ag and Au by binding adatoms. The search started from the stated form of the head, with acidic protons free to move, so another form may be lower. No barrier to forming the layer, or to its falling apart, was calculated. The energies leave out the entropy that a gas loses on binding, and any solvent, so they don't by themselves say which density forms. ", "face": {"name": "bare monoclinic WO₃(001)", "made": "The slab was cut from the bulk crystal, with 4 layers of octahedra, of which the lowest 2 are held. Half of the outer W keep their upright O. Its back is bare and relaxed. It keeps the lattice constants of r²SCAN+rVV10, and was relaxed again in each layer's own cell.", "caveat": "The crystal's relaxed lattice is up to 2.5% from the measured one (Acta Cryst. B 25, 1420), and the slab's W planes lie 3 to 4% further apart than in that relaxed crystal."}, "molecule": {"formula": "C₆H₆S", "smiles": "Sc1ccccc1", "R": "phenyl"}, "equation": "R–SH → RS* + H*", "notation": "* marks what is on the face, and a negative energy is downhill from the clean face and the gas. The H* is on one of the face's anions. A tilt is from the face's normal, and the thickness runs from the clean face's highest atom to each molecule's highest, both other than H, and is averaged over the cell's molecules. The change of work function is that of the vacuum level over the face, against that under the slab. It leaves out band bending.", "layers": [{"molecules_per_nm²": 3.69, "area_per_molecule_Å²": 27.1, "molecules_in_the_cell": 2, "k_points": "2×2", "energy_of_the_equation_per_molecule_eV": {"rev-vdW-DF2": -1.11, "r²SCAN+rVV10": -1.18, "optB88-vdW": -1.33, "BEEF-vdW": -0.61}, "energy_per_area_in_rev-vdW-DF2_eV_per_nm²": -4.1, "change_of_work_function_eV": {"rev-vdW-DF2": -1.82, "r²SCAN+rVV10": -1.85, "optB88-vdW": -1.82, "BEEF-vdW": -1.8}, "tilt_of_each_tail_degrees": [41, 41], "thickness_Å": 3.6, "each_molecule's_bonds_to_the_face_Å": ["S–W 2.82", "S–W 2.83"], "packings_relaxed_with_the_potential": 340, "DFT's_other_packings_above_it_eV_per_molecule": [0.03], "doubts": ["Some of these results are doubtful; see the notes after them."], "notes_on_the_results": {"doubts": ["Protons moved as it relaxed. In each cell the molecules have given none to the face, where by the equation they give 2. The values are of the relaxed structure."]}}, {"molecules_per_nm²": 1.84, "area_per_molecule_Å²": 54.2, "molecules_in_the_cell": 1, "k_points": "2×2", "energy_of_the_equation_per_molecule_eV": {"rev-vdW-DF2": -1.05, "r²SCAN+rVV10": -1.12, "optB88-vdW": -1.25, "BEEF-vdW": -0.7}, "energy_per_area_in_rev-vdW-DF2_eV_per_nm²": -1.9, "change_of_work_function_eV": {"rev-vdW-DF2": -1.2, "r²SCAN+rVV10": -1.2, "optB88-vdW": -1.2, "BEEF-vdW": -1.18}, "tilt_of_each_tail_degrees": [56], "thickness_Å": 2.9, "each_molecule's_bonds_to_the_face_Å": ["S–W 2.87"], "packings_relaxed_with_the_potential": 176, "DFT's_other_packings_above_it_eV_per_molecule": [0.01, 0.37], "doubts": ["Some of these results are doubtful; see the notes after them."], "notes_on_the_results": {"doubts": ["Protons moved as it relaxed. In each cell the molecules have given none to the face, where by the equation they give 1. The values are of the relaxed structure."]}}], "between_the_densities": {"molecules_per_nm²_with_the_lowest_energy_per_molecule": {"rev-vdW-DF2": 3.69, "r²SCAN+rVV10": 3.69, "optB88-vdW": 3.69, "BEEF-vdW": 1.84}, "one_density_is_within_0.05_eV_of_the_lowest_in_every_method": false, "energy_of_each_added_molecule_eV": {"from 1.84 to 3.69 per nm²": {"rev-vdW-DF2": -1.2, "r²SCAN+rVV10": -1.2, "optB88-vdW": -1.4, "BEEF-vdW": -0.5}}, "note": "An added molecule's energy is a small difference between two layers, which magnifies their errors several times."}, "structure_of_one_layer": {"molecules_per_nm²": 3.69, "cell_Å": [[5.187, 5.208, 0.0], [-5.229, 5.208, 0.0], [0.0, 0.0, 42.0]], "atoms_Å": ["O -0.80 6.32 1.00 held", "O -1.10 1.44 1.01 held", "O 2.88 4.85 2.70 held", "O -2.56 7.49 2.78 held", "O -4.86 5.13 2.78 held", "W 4.05 6.33 2.66 held", "W -1.08 6.26 2.66 held", "O -2.29 4.81 2.75 held", "O 0.05 7.77 3.19 held", "W -3.74 3.76 3.41 held", "W 1.56 3.66 3.41 held", "O 0.37 5.11 3.17 held", "O 2.63 7.51 3.17 held", "O 0.11 2.53 3.24 held", "O 4.07 5.95 4.96 held", "O -1.42 6.23 4.98 held", "O 1.92 3.69 5.10 held", "O -3.69 4.07 5.10 held", "O 0.40 7.39 6.67 held", "O -2.21 2.54 6.73 held", "O 0.05 4.71 6.72 held", "W -1.01 6.20 6.66 held", "W -1.07 1.10 6.66 held", "O 0.46 2.13 6.73 held", "O 2.63 5.15 7.22 held", "W 1.60 3.62 7.29 held", "W -3.71 3.69 7.29 held", "O -0.02 9.96 7.22 held", "O -2.19 7.70 7.23 held", "O -2.53 5.11 7.28 held", "O -0.68 6.24 8.86 held", "O -0.98 1.37 8.87 held", "O 1.51 8.46 9.00", "O 1.20 3.58 9.01", "O 3.13 4.65 10.56", "O -2.56 7.26 10.64", "O -4.63 5.13 10.65", "W 4.22 6.16 10.59", "W -1.02 6.20 10.59", "O -2.03 4.61 10.66", "O 0.02 7.75 11.11", "W 1.60 8.76 11.18", "W 1.58 3.60 11.17", "O 0.55 5.16 11.12", "O 2.67 7.23 11.12", "O 0.08 2.49 11.20", "O 4.22 5.79 12.77", "O -1.31 6.13 12.77", "O 2.00 3.56 12.89", "O -3.54 3.88 12.91", "O 0.60 7.19 14.58", "O -1.96 2.46 14.63", "O 0.13 4.56 14.61", "W -0.92 6.10 14.50", "W 4.26 6.09 14.51", "O 0.64 1.93 14.64", "O 2.72 5.10 15.02", "W 1.71 3.48 15.11", "W 1.68 8.74 15.12", "O 0.08 9.79 15.07", "O -1.96 7.64 15.06", "O -2.44 5.08 15.11", "O 1.73 8.39 16.83", "O 1.40 3.49 16.82", "S -6.01 6.60 17.28", "C -6.78 5.50 18.43", "C -6.17 4.26 18.67", "C -6.62 3.48 19.73", "C -7.67 3.91 20.54", "C -8.29 5.14 20.28", "C -7.85 5.94 19.23", "H -5.33 3.93 18.06", "H -6.13 2.53 19.94", "H -8.02 3.29 21.37", "H -9.12 5.48 20.90", "H -8.32 6.91 19.03", "S -0.36 6.20 17.27", "C -1.45 5.40 18.42", "C -2.70 5.99 18.67", "C -3.47 5.52 19.73", "C -3.02 4.47 20.53", "C -1.79 3.87 20.26", "C -1.00 4.33 19.20", "H -3.04 6.83 18.06", "H -4.43 6.00 19.94", "H -3.64 4.11 21.35", "H -1.43 3.04 20.87", "H -0.02 3.88 19.00", "H 3.44 7.56 17.31", "H 0.61 5.25 17.29"]}, "run_times": ["rev-vdW-DF2 relaxation of a molecule in VASP, with the learned potential PET-MAD-S choosing the steps (13 atoms): 258 s on 32 vCPUs (AMD EPYC).", "single points of a molecule in VASP, in rev-vdW-DF2, optB88-vdW, BEEF-vdW (13 atoms): 193 s on 32 vCPUs (AMD EPYC).", "single points of a molecule in VASP, in r²SCAN+rVV10 (13 atoms): 223 s on 32 vCPUs (AMD EPYC).", "search over packings with the learned potential PET-MAD-S and D3, 6 runs (82 to 90 atoms): 576 to 1,049 s each on 32 vCPUs (AMD EPYC, Intel Xeon).", "rev-vdW-DF2 relaxation in VASP, with the learned potential PET-MAD-S choosing the steps, 8 runs (64 to 90 atoms): 776 to 7,716 s each on 32 vCPUs (AMD EPYC, Intel Xeon).", "single points in VASP, in rev-vdW-DF2, optB88-vdW, BEEF-vdW, 3 runs (64 to 90 atoms): 479 to 803 s each on 32 vCPUs (AMD EPYC, Intel Xeon).", "single points in VASP, in r²SCAN+rVV10, 3 runs (64 to 90 atoms): 677 to 1,108 s each on 32 vCPUs (AMD EPYC, Intel Xeon).", "single points in VASP, in rev-vdW-DF2, with spin, 2 runs (77 to 90 atoms): 513 to 561 s each on 32 vCPUs (AMD EPYC).", "search over packings with the learned potential PET-MAD-S and D3, 6 runs (73 to 77 atoms): 320 to 607 s each on 16 vCPUs (AMD EPYC, Intel Xeon)."]}